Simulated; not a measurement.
{"step": "N(CH3)2* → CH3NCH2* + H*", "covered_by": "C*, 16 in the cell, or 11.4 a nm²", "face": "Al₃Ti(110)", "about": "Part of a network of reactions for the thermal atomic layer deposition of Al3Ti on itself. The slab was cut from the crystal at rev-vdW-DF2's lattice (a = 3.833, c = 8.610 Å), and is 8.1 Å thick, with its lowest 57% of atoms held and Al outermost. In rev-vdW-DF2 it had the lowest surface energy of 23 endings of 9 low-index faces that aren't polar, each in its smallest cell, at chemical potentials midway between those of the film's equilibria with its two neighbouring solids. In rev-vdW-DF2's tests of this slab with Cl, CO and an adatom, a finer k-mesh than the energies' moved an energy of adsorption by up to 0.03 eV (1.9%), a wider cell (where the site was the same) by 0.007 eV (0.5%), and more held layers by 0.07 eV (4.5%), where the percentages are of those energies' mean size.", "method": "Plane-wave PAW DFT in our DFT code. rev-vdW-DF2 made the structures and vibrations, from starts that learned potentials proposed, and r²SCAN+rVV10, optB88-vdW and RPBE are single points on those structures. optB88-vdW is close kin to rev-vdW-DF2, so their agreement shows little. RPBE has no dispersion, so it binds large fragments too weakly, to the slab and to each other. A star marks what is adsorbed. Energies are electronic, with no zero-point energy unless they say so. PET-MAD ran with D3 dispersion. The slab is Al66Ti18, with its lowest 48 atoms held, in a cell of 1.40 nm² by 25 Å, with a dipole correction. Its k-mesh is 2×2 shifted for structures and 3×3 shifted for energies, which are extrapolated from a Gaussian smearing of 0.2 eV. Each energy had a search for lower electronic states. rev-vdW-DF2's also tested for a magnet, and the other methods have spin only where it found one. In a bond or a structure the slab's atoms are marked (s) and the layer's (l), and z is from the slab's highest atom under the layer alone. Atoms count as bonded within 1.22 times the sum of their covalent radii plus 0.1 Å, and hollows of different stacking aren't told apart. Wavenumbers are with the slab held still, so by the reduced mass the stretch of a bond to one of its atoms is too low, by up to about half where that atom is much the lighter. The layer is held still too, so the stretch of a heavy atom's bond to one of its light atoms can be several times too low. The layer's copies are spectators, and whatever the equation names is added to them. Every structure has that same count, which stay whole on the slab but are arranged anew, and its energy is taken against the layer alone, as its own search arranged it, which needn't be the lowest way. What is added can squeeze the spectators into the rest of a small cell, which can cost more than on a wide face at this coverage. Only a metal atom that is added, bare or in a complex, may bond to spectators, and not if one of its ligands is their like. Any other bond to one counts as another species, and so as another step. Whether such a layer would form, or last at a process's temperature, isn't tested here. Each reactant and product is at its lowest found, in a cell of its own with the whole layer.", "the_layer_alone_in_rev-vdW-DF2": {"copies_by_their_bonds": {"C to 4 Al and 1 Ti": 7, "C to 3 Al and 1 Ti": 4, "C to 4 Al and 2 Ti": 4, "C to 5 Al and 1 Ti": 1}, "copies_under_a_slab_atom": 10, "it_rebuilds_the_face": "It moves atoms of the slab by up to about 1.7 Å."}, "search": "The learned potential PET-MAD began 18 scans and 40 guesses with the bonds half made, tried tops in 64 further arrangements of the spectators, and refined the lowest. DFT tried 2 of its lowest paths, and a lower one may exist. Moves between sites, of the spectators too, are taken to be faster than the step.", "known_errors": ["Against 15 barriers of small molecules on Ru, Rh, Ir and NiAl, derived from measurements (three are those of functionals that match molecular beams, one of them RPBE), the mean absolute error was 0.41 eV (46% of the mean size) in rev-vdW-DF2, 0.50 (55%) in r²SCAN+rVV10, 0.35 (39%) in optB88-vdW and 0.16 (18%) in RPBE. On average rev-vdW-DF2 put the 7 from the gas 0.56 eV (77%) too low, the 5 splittings on the surface 0.29 eV (31%) too low and the 3 recombinations 0.28 eV (22%) too high. In rev-vdW-DF2, 29 differences between them of over 0.2 eV (0.87 on average) were 58% off, and 86% had the right sign. So rev-vdW-DF2 missed our pass mark (0.2 eV and 25%, with differences under 50% off and 85% right in sign). RPBE met it. Trends between faces are barely tested. No measured case had a halogen, a precursor or a large ligand, or was on Mo or a silicide.", "That check is of clean faces. Among spectators only two values were checked, water's binding among O on Ru and CO's barrier to burning among O on Rh (with 0.44 of a layer, against the measured 0.5), and the mean absolute error was 0.18 eV (20% of the mean size) in rev-vdW-DF2, 0.33 (37%) in r²SCAN+rVV10, 0.18 (21%) in optB88-vdW and 0.27 (30%) in RPBE. These are too few for a pass.", "A lower arrangement may exist. A fragment that is no step's reactant has seldom had such a start.", "Of 161 random states and tops on covered faces, a search twice as long from another seed found one lower by over 0.1 eV for 29 (18%), by 1.12 eV at most, and only a higher one for 25. It found one for 1 of the 2 that had none.", "In 14 random cases with no spin in the narrower cells, VASP's r²SCAN+rVV10 gave the saddles' heights over their two ends within 0.008 eV of this program's on average (1.0% of their mean size), and 0.04 eV at worst."], "outcome": "The top is a saddle that was converged on DFT's forces, with a negative curvature along its mode. DFT relaxations from its two sides gave the structures before and after it. Those could stop at 0.05 eV/Å, so either may be a shelf and no true minimum.", "top_above_the_reactants_eV": {"covered": {"rev-vdW-DF2": 1.24, "r²SCAN+rVV10": 1.33, "optB88-vdW": 1.22, "RPBE": 1.17, "range": "0.16 eV, 13% of their mean size (0.11 eV without RPBE)"}, "clean": {"rev-vdW-DF2": 1.24, "r²SCAN+rVV10": 1.33, "optB88-vdW": 1.31, "RPBE": 1.48}}, "top_above_the_products_eV": {"covered": {"rev-vdW-DF2": 0.79, "r²SCAN+rVV10": 0.98, "optB88-vdW": 0.85, "RPBE": 0.57, "range": "0.41 eV, 51% of their mean size (0.19 eV without RPBE)"}, "clean": {"rev-vdW-DF2": 0.41, "r²SCAN+rVV10": 0.4, "optB88-vdW": 0.49, "RPBE": 0.32}}, "reaction_energy_eV": {"covered": {"rev-vdW-DF2": 0.45, "r²SCAN+rVV10": 0.35, "optB88-vdW": 0.37, "RPBE": 0.61, "range": "0.26 eV, 58% of their mean size (0.10 eV without RPBE)", "signs": "agree"}, "clean": {"rev-vdW-DF2": 0.84, "r²SCAN+rVV10": 0.94, "optB88-vdW": 0.82, "RPBE": 1.16}}, "rise_of_the_top_from_the_clean_face_eV": {"rev-vdW-DF2": -1.15, "r²SCAN+rVV10": -1.32, "optB88-vdW": -1.28, "RPBE": -1.41, "range": "0.26 eV, 20% of their mean size (0.17 eV without RPBE)", "signs": "agree"}, "rates": {"about": "By transition-state theory, at kT/h over the highest in free energy of the top and the two sides, with no tunnelling, diffusion or count of equivalent paths. Where two fragments meet, a constant is per site, and is to be multiplied by both coverages. The adsorbate's atoms vibrate harmonically on a rigid slab, with imaginary modes and those under 50 cm⁻¹ raised to that, which understates the entropy of what is loosely bound. They leave out the layer's own vibrations and the entropy of its arrangements.", "°C": [200, 300, 400], "forward": {"rev-vdW-DF2_zero_point_change_to_the_top_eV": -0.15, "rev-vdW-DF2_prefactor_over_the_top_at_300_°C_per_s": "1.5e+13", "log10_rate_constant_per_s": {"rev-vdW-DF2": [1.6, 3.7, 5.1], "r²SCAN+rVV10": [0.6, 2.9, 4.5], "optB88-vdW": [1.7, 3.8, 5.2], "RPBE": [2.2, 4.2, 5.6], "range": [1.6, 1.3, 1.1], "range_without_RPBE": [1.1, 0.9, 0.7]}}, "backward": {"rev-vdW-DF2_zero_point_change_to_the_top_eV": 0.01, "rev-vdW-DF2_prefactor_over_the_top_at_300_°C_per_s": "5.2e+13", "log10_rate_constant_per_s": {"rev-vdW-DF2": [5.1, 6.7, 7.8], "r²SCAN+rVV10": [3.1, 5.0, 6.4], "optB88-vdW": [4.4, 6.1, 7.3], "RPBE": [7.5, 8.6, 9.4], "range": [4.4, 3.6, 3.0], "range_without_RPBE": [2.0, 1.7, 1.4]}}}, "in_rev-vdW-DF2": {"apart": {"N(CH3)2*": "N to 2 Al", "CH3NCH2*": "C to 1 Al; N to 1 Al and 1 Ti", "H*": "H to 2 Al"}, "along_the_path": {"before": {"eV_against_the_top_on_the_structures_mesh": -0.96, "parting_C6–H8_Å": 1.1, "bonded": "N to 2 Al"}, "top": {"eV_against_the_top_on_the_structures_mesh": 0.0, "parting_C6–H8_Å": 1.83, "bonded": "N to 1 Al; H to 1 Al"}, "after": {"eV_against_the_top_on_the_structures_mesh": -0.13, "parting_C6–H8_Å": 2.85, "bonded": "N to 1 Al; H to 1 Al"}}, "at_the_top": {"bonds_to_the_slab_Å": {"N5–Al(s)": [1.93], "H8–Al(s)": [1.68]}, "own_bonds_Å": {"C1–H2": 1.1, "C1–H3": 1.1, "C1–H4": 1.1, "C1–N5": 1.46, "N5–C6": 1.31, "C6–H7": 1.1, "C6–H9": 1.09}, "bader_charge_e": "not given, as its basins were doubtful", "work_function_eV": {"the_layer_alone": 4.08, "with_it": 3.62}, "wavenumbers_cm-1": "241i 77 101 115 188 225 314 423 526 728 797 945 1053 1081 1098 1228 1348 1396 1429 1436 1466 1552 2924 2988 2995 3015 3094", "to_the_nearest_spectators_Å": ["H8–C(l) 3.05", "N5–C(l) 3.17", "H8–C(l) 3.24"], "structure_Å": "C1 0.00 0.00 2.13; H2 0.91 0.58 1.90; H3 0.05 -0.35 3.17; H4 -0.87 0.67 2.01; N5 -0.10 -1.14 1.21; C6 -0.85 -2.15 1.57; H7 -1.21 -2.25 2.60; H8 -2.53 -1.83 0.92; H9 -0.84 -3.06 0.96; Al(s) -0.14 -0.81 -0.68; Al(s) -2.90 -1.97 -0.71; C(l) -3.52 -3.84 -1.14; C(l) -0.98 0.93 -1.02; C(l) -3.93 -0.52 -1.69"}}, "doubts": ["Some of these results are doubtful; see the notes after them."], "notes_on_the_results": {"doubts": ["N(CH3)2*, with the layer, moves an atom of the slab by about 1.66 Å, so it doesn't simply lie on the face as that was cut.", "In rev-vdW-DF2 1 of 4 starts of N(CH3)2* didn't stay as they were. The lowest of those moved an atom of the surface by 2.3 Å, 0.08 eV below the given state, which may be short-lived.", "CH3NCH2*, with the layer, moves an atom of the slab by about 1.87 Å, so it doesn't simply lie on the face as that was cut.", "H*, with the layer, moves an atom of the slab by about 1.52 Å, so it doesn't simply lie on the face as that was cut.", "The top, with the layer, moves an atom of the slab by about 1.68 Å, so it doesn't simply lie on the face as that was cut."]}, "run_times": ["a search for a fragment's layers with the learned potential PET-MAD (108 atoms): 3,898 s on 16 vCPUs (AMD EPYC).", "anneals by molecular dynamics, and relaxations with a learned potential, and not DFT (100 atoms): 83 s on one shared H100.", "relaxations with a learned potential, and not DFT (100 atoms): 1 s on one shared H100.", "rev-vdW-DF2 relaxation of a slab in our DFT code, 4 runs (100 atoms): 75 to 117 s each on 16 vCPUs (AMD EPYC).", "rev-vdW-DF2 single point on a slab in our DFT code, with a search for lower electronic states, 4 runs (100 to 109 atoms): 25 to 257 s each on 16 vCPUs (AMD EPYC).", "a search for a fragment's poses with the learned potential PET-MAD (93 atoms): 842 s on 16 vCPUs (AMD EPYC).", "a search for a step's saddles with the learned potential PET-MAD, 2 runs (93 to 109 atoms): 1,008 to 1,397 s each on 16 vCPUs (AMD EPYC, Intel Xeon).", "a search for a fragment's poses among spectators with the learned potential PET-MAD (109 atoms): 1,809 s on 16 vCPUs (Intel Xeon).", "rev-vdW-DF2 search for a saddle and its ends in our DFT code, with the learned potential PET-MAD choosing the steps (109 atoms): 1,038 s on 16 vCPUs (Intel Xeon).", "r²SCAN+rVV10 single point on a slab in our DFT code, with a search for lower electronic states, 2 runs (100 to 109 atoms): 135 to 249 s each on 16 vCPUs (AMD EPYC).", "optB88-vdW single point on a slab in our DFT code, with a search for lower electronic states, 2 runs (100 to 109 atoms): 70 to 76 s each on 16 vCPUs (AMD EPYC, Intel Xeon).", "RPBE single point on a slab in our DFT code, with a search for lower electronic states, 2 runs (100 to 109 atoms): 35 to 49 s each on 16 vCPUs (AMD EPYC, Intel Xeon).", "rev-vdW-DF2 force constants of an adsorbate by finite differences in our DFT code, 2 runs (109 atoms): 334 to 407 s each on 16 vCPUs (AMD EPYC)."]}